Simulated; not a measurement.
{"formula": "Al2SbAs", "space_group": "P-4m2", "property": "a dopant's or impurity's charge states, levels and formation energy", "of": {"defect": "interstitial K"}, "series": ["Guests between the atoms in Al2SbAs (P-4m2)", "K between the atoms in different crystals"], "results": {"r²SCAN+rVV10": {"method": {"name": "r²SCAN+rVV10 supercell at one k-point, searched from several starting structures in PBEsol, corrected for its size, and set against HSE06's band edges, with the energies of the states that are stable or nearly so from a larger supercell of 96 atoms at four k-points", "program": "VASP 6.6.1 for the supercells and the alignment of the band edges, and our DFT code for the host's permittivities, gap in HSE06 and competing phases, with our own scripts for the search, the relaxations and the size correction", "known_error": "As it's run here, against 10 measured levels of interstitials (all in Si or Ge), this method was 0.08 eV off on average, or 7% of the gap (18% at worst), where guessing mid-gap is 27% off. Any that it didn't find in the gap (2) count as at its edge. That passed our mark. The tests of the method as it's run here weren't blind: the calculation, and our rules for which values count, were refined after results on those cases had been seen, though nothing was fitted to them. Formation energies were checked only for 8 interstitial 3d metals in Si, and were 0.43 eV (16%) from measured ones on average, and mostly too low.", "formation_energies": "They are VASP's, all lowered by 0.01 eV, which is our DFT code's difference from it on single points at a charge of +1, each with its own elements. That is because VASP's PAW files here are lighter."}, "values": {"host_band_gap_in_HSE06_eV": 1.33, "stable_charges": [1, 0], "transition_levels": [{"charges": "+1/0", "rests_on": "a hydrogen-like model with r²SCAN's band mass", "above_valence_band_eV": 1.31, "below_conduction_band_eV": 0.02, "kind": "shallow donor"}], "formation_energy_with_fermi_level_at_valence_band_top_eV": {"+1": 1.81, "0": 3.12}, "formation_energy_with_fermi_level_in_mid_gap_eV": 2.48, "growth_for_these_energies": {"favours_the_defect": "most", "chemical_potentials_from_elements_at_0_K_eV": {"K": -0.99}, "in_equilibrium_with": ["the phases into which the crystal would decompose, in its place", "elemental Al", "solid AlSb from the Materials Project", "solid K₂Al₂Sb₃ from the Materials Project"]}}, "bader_charges": {"method": "Bader's partition of r²SCAN+rVV10's density in our DFT code, on VASP's structures and spins, in units of e. They are usually much smaller than formal charges.", "by_the_cell's_charge": {"+1": {"guest": 0.59, "nearest_neighbours": [{"element": "Al", "count": 4, "mean_charge": 1.87, "in_the_perfect_crystal": 1.99}, {"element": "Sb", "count": 4, "mean_charge": -1.84, "in_the_perfect_crystal": -1.91}, {"element": "As", "count": 2, "mean_charge": -1.99, "in_the_perfect_crystal": -2.06}]}}}, "second_code": {"method": "Our DFT code repeated the stable states in r²SCAN+rVV10 as single points on VASP's structures and spins, with its own PAW files and its own energies of the elements. It then searched each for a lower electronic state, with the spin free and the atoms held. The structures, the band edges, any change in a larger supercell and any hydrogen-like estimate are taken from the first calculation, so those aren't checked.", "formation_energy_from_the_elements_in_mid_gap": {"VASP_eV": 1.5, "dft_eV": 1.49, "difference_as_percent": -0.8}, "search_by_charge": {"+1": "It found no state more than 0.05 eV lower."}}}, "HSE06": {"method": {"name": "HSE06 supercell at one k-point, with the atoms relaxed from where r²SCAN+rVV10 left them after a search in PBEsol, and corrected for its size, with r²SCAN+rVV10's changes of energy in a larger supercell of 96 atoms at four k-points", "program": "Our DFT code, after the semilocal runs in VASP 6.6.1, with our own scripts for the search, the relaxations and the size correction", "known_error": "As it's run here, against 9 measured levels of interstitials (all in Si or Ge), this method was 0.13 eV off on average, or 12% of the gap (28% at worst), where guessing mid-gap is 26% off. Any that it didn't find in the gap (2) count as at its edge. That missed our pass mark, since it lacked over a fifth of the levels. It gave no value for 1 more. The tests of the method as it's run here weren't blind: the calculation, and our rules for which values count, were refined after results on those cases had been seen, though nothing was fitted to them."}, "values": {"host_band_gap_eV": 1.34, "stable_charges": [1, 0], "transition_levels": [{"charges": "+1/0", "rests_on": "a hydrogen-like model with r²SCAN's band mass", "above_valence_band_eV": 1.32, "below_conduction_band_eV": 0.02, "kind": "shallow donor"}]}}, "DD-RSH-CAM": {"method": {"name": "DD-RSH-CAM supercell at one k-point, with the atoms relaxed from where r²SCAN+rVV10 left them after a search in PBEsol, and corrected for its size, with r²SCAN+rVV10's changes of energy in a larger supercell of 96 atoms at four k-points", "program": "Our DFT code, after the semilocal runs in VASP 6.6.1, with our own scripts for the search, the relaxations and the size correction", "known_error": "As it's run here, against 9 measured levels of interstitials (all in Si or Ge), this method was 0.23 eV off on average, or 20% of the gap (54% at worst), and mostly too high, where guessing mid-gap is 26% off. Any that it didn't find in the gap (2) count as at its edge. That missed our pass mark, since it lacked over a fifth of the levels. It gave no value for 1 more. The tests of the method as it's run here weren't blind: the calculation, and our rules for which values count, were refined after results on those cases had been seen, though nothing was fitted to them."}, "values": {"host_band_gap_eV": 1.42, "stable_charges": [1, 0], "transition_levels": [{"charges": "+1/0", "rests_on": "a hydrogen-like model with r²SCAN's band mass", "above_valence_band_eV": 1.4, "below_conduction_band_eV": 0.02, "kind": "shallow donor"}]}}}, "agreement": "The functionals r²SCAN+rVV10, HSE06 and DD-RSH-CAM agree that this defect can turn positive (a donor level), and that it is stable at a charge of +1 and 0. A level counts here however deep it is, and needn't dope the crystal. The one level that can be compared is (+1/0): r²SCAN+rVV10, HSE06 and DD-RSH-CAM make it shallow by the same hydrogen-like model, and differ by 1% of the gap. These results aren't independent: the hybrids start from r²SCAN+rVV10's structures and spins, or from each other's, and try no other charge, and r²SCAN+rVV10 takes HSE06's band edges.", "formation_energy_from_the_elements_in_mid_gap": {"about": "The guest comes from its element at 0 K, and any atom that it replaces returns to its own, so no compound limits their chemical potentials. The Fermi level is in the middle of HSE06's gap, and each method has its own lowest charge there. The elements have r²SCAN's structures and magnetic orders in each method, but for weak moments and moves worth under 0.05 eV, and any change that r²SCAN found in a larger supercell is added in each. Unless it's noted otherwise, the r²SCAN and rev-vdW-DF2 values are VASP's, shifted by our DFT code's difference from it on single points in r²SCAN. The HSE06 value comes from the same code and supercells as its levels, with no dispersion forces. The rev-vdW-DF2 value comes from single points in VASP on r²SCAN's structures and spins, at each charge within 0.5 eV of the lowest in r²SCAN. HSE06's and rev-vdW-DF2's formation energies haven't been checked against measurements.", "r²SCAN+rVV10": {"program": "VASP, shifted towards our DFT code", "charge": 1, "energy_eV": 1.49}, "HSE06": {"program": "our DFT code", "charge": 1, "energy_eV": 1.82, "by_charge_with_fermi_level_at_valence_band_top_eV": {"+1": 1.15}}, "rev-vdW-DF2": {"program": "VASP, shifted towards our DFT code", "charge": 1, "energy_eV": 1.5}, "agreement": {"on_the_sign": "they agree", "spread_eV": 0.33, "spread_as_percent_of_the_mean_size": 21}}, "explaining_quantities": {"about": "These are for the first supercell, and the charges that came out stable, except those whose energy is only an estimate. Each functional relaxes from the last one's structure, and stops once it's predicted to gain under 8 meV more (16 in r²SCAN, after its first step), so distances may be a few hundredths of an Å off its own minimum, or still the last one's. One k-point can split bonds that should be equal, by as much as 6% for a soft centre in a narrow gap, and so a splitting of that size doesn't show a real distortion. A guest's move off its site may be false too. Orbitals are Kohn–Sham ones at the supercell's one k-point, which misses the band edges, and count from that functional's own valence-band top with no correction for the cell's charge, so they aren't transition levels. The nearest atoms needn't all be bonded.", "host_band_edges_on_r²SCAN+rVV10's_structure_with_the_mean_potentials_aligned": {"r²SCAN+rVV10": {"valence_band_top_eV": 0.0, "conduction_band_bottom_eV": 1.02}, "HSE06": {"valence_band_top_eV": -0.25, "conduction_band_bottom_eV": 1.08}}, "host_static_permittivity_in_r²SCAN_principal_values": [11.1, 11.1, 11.2], "r²SCAN+rVV10": {"moments_and_shares": "within VASP's atomic spheres", "by_charge": {"+1": {"no_atom_moved_in_this_functional": true, "nearest_atoms_Å": {"Al": [2.83, 2.84, 2.85, 2.85], "As": [2.96, 2.99], "Sb": [3.05, 3.05, 3.06, 3.06]}, "largest_move_of_a_host_atom_Å": 0.23, "the_cell's_moment_μB": 0, "highest_filled_orbital": {"eV": -0.37, "percent_on_the_guest": 1}, "lowest_empty_orbital": {"eV": 1.39, "percent_on_the_guest": 5}}}}, "HSE06": {"moments_and_shares": "Hirshfeld's and Voronoi's, in our DFT code", "by_charge": {"+1": {"nearest_atoms_Å": {"Al": [2.83, 2.83, 2.84, 2.84], "As": [2.98, 3.0], "Sb": [3.05, 3.06, 3.06, 3.07]}, "largest_move_of_a_host_atom_Å": 0.23, "the_cell's_moment_μB": 0, "highest_filled_orbital": {"eV": -0.41, "percent_on_the_guest": 1}, "lowest_empty_orbital": {"eV": 1.74, "percent_on_the_guest": 1}}}}, "DD-RSH-CAM": {"moments_and_shares": "Hirshfeld's and Voronoi's, in our DFT code", "by_charge": {"+1": {"nearest_atoms_Å": {"Al": [2.82, 2.83, 2.84, 2.84], "As": [2.98, 3.0], "Sb": [3.05, 3.06, 3.06, 3.07]}, "largest_move_of_a_host_atom_Å": 0.22, "the_cell's_moment_μB": 0, "highest_filled_orbital": {"eV": -0.41, "percent_on_the_guest": 1}, "lowest_empty_orbital": {"eV": 1.8, "percent_on_the_guest": 1}}}}}, "structure": {"host": {"relaxed_in": "r²SCAN+rVV10", "relaxed_by": "our DFT code", "cell": {"a": 4.179, "c": 5.918}, "sites": [["Al", "2g", 0, 0.5, 0.2691], ["Sb", "1a", 0, 0, 0], ["As", "1c", 0.5, 0.5, 0.5]], "starting_structure": "an ordered model of a disordered alloy, made by putting other elements into a structure from the Materials Project or the Crystallography Open Database and relaxing it with the learned potential PET-OMat"}, "defect_in_r²SCAN+rVV10": {"supercell_vectors_Å": [[-4.179, -8.358, -5.918], [4.179, -8.358, 5.918], [-8.358, 4.179, 5.918]], "the_16_nearest_atoms_from_the_guest_by_charge_Å": {"+1": [["Al", -2.3, -0.02, 1.65], ["Al", 0.02, -2.28, -1.7], ["Al", 0.01, 2.28, -1.7], ["Al", 2.3, 0.0, 1.67], ["As", -0.01, 0.0, 2.96], ["As", 0.01, 0.0, -2.99], ["Sb", -2.17, 2.14, -0.03], ["Sb", 2.16, 2.15, -0.02], ["Sb", 2.18, -2.15, -0.01], ["Sb", -2.15, -2.17, -0.04], ["Al", 0.02, 2.09, 4.29], ["Al", 0.0, -2.09, 4.3], ["Al", -2.09, -0.01, -4.32], ["Al", 2.09, 0.0, -4.35], ["Al", 2.06, 4.2, 1.59], ["Al", 2.09, -4.2, 1.6]]}}}, "notes": {"on all the methods": ["Charges from +1 to −1 were calculated, in a supercell of 48 atoms whose images lie 11.1 Å apart. There, at one mean-value k-point, away from Γ, VASP relaxed 37 defect structures with PBEsol, and then, with r²SCAN+rVV10, the best at each charge that the defect held. A relaxation stops, often at its first step in the second functional, once it is predicted to gain under 4 meV more in the first or 8 meV in the second (16 after its first step), and that gain is counted. One that runs out of steps may have up to 50 meV left. The size correction (after Kumagai and Oba) uses a static permittivity of 11.1 to 11.2 by axis. Of the structures in PBEsol, 24 began from random places, at a charge of +1. An earlier best structure at each such charge was also relaxed further in PBEsol, towards a tolerance of 0.2 meV. Where PBEsol left other forms near the best there, the lowest few were relaxed in r²SCAN+rVV10 too. That stage found no clearly lower state that is counted.", "Only its likeliest places and some random ones were calculated, so a lower one may have been missed.", "A guest that takes a host atom's site, and leaves that atom between the others, can count as this defect too, but the search often misses such forms. The values aren't compared with those of the two as separate defects, which may cost less.", "Only the nearest neighbours are listed, so longer bonds may be left out.", "Every value leaves out spin–orbit coupling, which in r²SCAN+rVV10 narrows the host's gap by 0.17 eV (17%).", "The host was relaxed with its symmetry kept. On a coarser k-mesh that both codes took, VASP's gap with the supercell's PAW files differs from our DFT code's in HSE06 by +0.025 eV (+1.9%), and in DD-RSH-CAM by +0.101 eV (+7.2%). The conduction-band bottom is set by our DFT code's gap, so depths below it from VASP's cells would change by as much against VASP's own.", "DD-RSH-CAM's share of exact exchange comes from the electronic permittivity in r²SCAN, and wasn't made self-consistent. Fitted to the screening in the random-phase approximation on r²SCAN's bands, its inverse range is 1.17 Å⁻¹.", "The search can still miss a lower structure. In 91 settled defects of a random sample, twelve further random starting structures at each charge that they held lowered the least energy at some Fermi level by over 0.1 eV in 11, in r²SCAN's first supercell. The median of those falls was 0.4 eV (17% of the gap), and the largest 1.9 eV. Counting unstable charges too, 27 of 424 states fell by over 0.1 eV. This record's search had one more round than was tested there, and how often that still misses a structure wasn't measured.", "To scale any error here, 0.1 eV is 7.5% of this crystal's gap in HSE06. The tests and other runs of ours that the methods' notes cite mostly used earlier builds of the programs."], "on r²SCAN+rVV10": ["Aligned by the mean electrostatic potential, HSE06's valence-band top lies 0.25 eV below r²SCAN+rVV10's, and its conduction-band bottom 0.06 eV above r²SCAN+rVV10's, whose gap is 1.02 eV with the supercell's settings. Unless it is said below, a deep level stays put while those edges move, so its depth changes by that edge's shift.", "With r²SCAN+rVV10, VASP also relaxed the states that are stable or nearly so in a larger supercell, of 96 atoms whose images lie 14.5 Å apart, and corrected them likewise. That changed their energies by −0.05 eV at +1. In that cell they and the perfect crystal were last relaxed with four k-points in place of one, which by itself changed their energies by up to 0.01 eV. The results include those changes, while the structures are the first cell's. Any other charge takes the change of the nearest one that was repeated. Counting from the valence-band top, the first cell alone gave (+1/0) shallow, about 0.024 eV from the conduction-band bottom by a hydrogen-like model.", "The level (+1/0) is shallow: no deeper state of its electron was found by a search that began in PBEsol, and a hydrogen-like model with a calculated band mass of 0.22 free-electron masses binds it by roughly 0.024 eV.", "At a charge of +1, it has 4 Al at 2.84 Å, 2 As at 2.96 to 2.99 Å and 4 Sb at 3.05 Å.", "These energies put the crystal 37 meV per atom above its competing phases of other formulas, so it is taken as level with them, which narrows the chemical potentials' range or fixes them. From its element at 0 K, whatever else that would form, it costs 0.99 eV less.", "The chemical potentials rest on energies at 0 K in r²SCAN+rVV10, by our DFT code, of the elements, the host and any competing phases, each relaxed within its symmetry and searched for lower magnetic states in small cells. Those phases were picked from lists of known and predicted crystals by earlier calculations and learned potentials' estimates, so one may have been missed. Unmeasured cells that seem to be only the host with a little of the guest weren't counted."], "on HSE06": ["Our DFT code then relaxed the perfect cell and two of the defect's structures in HSE06, on the same lattice but without dispersion forces. The perfect cell's atoms moved by up to 0.01 Å, which gained 0.01 eV, and the defect's structures were given the same moves beforehand. The valence-band top and the gap of 1.34 eV are HSE06's by our DFT code for the crystal's own cell, whose atoms were relaxed likewise, but on a k-mesh and with its symmetry kept. That widened the gap by 0.01 eV.", "At each structure's end our DFT code searched for a lower electronic state, with the net spin free. The atoms were held in that search, so it can miss a state that is lower only once they have moved. For the states that count it found none more than 0.03 eV lower.", "With r²SCAN+rVV10, VASP also relaxed the states that are stable or nearly so in a larger supercell, of 96 atoms whose images lie 14.5 Å apart, and corrected them likewise. That changed their energies by −0.05 eV at +1. In that cell they and the perfect crystal were last relaxed with four k-points in place of one, which by itself changed their energies by up to 0.01 eV. HSE06 wasn't run in that cell, and its energies at those charges are given the same changes. Any other charge takes the change of the nearest one that was repeated.", "As the Fermi level rises through the gap, the defect's charge goes from +1 to 0. (+1/0) is shallow: no deeper state of its electron was found, and a hydrogen-like model with a calculated band mass of 0.22 free-electron masses binds it by roughly 0.024 eV. No negative state was found to be stable in the gap.", "Counting from the valence-band top, the study from r²SCAN+rVV10's energies, in HSE06's gap of 1.33 eV on r²SCAN's structure, has (+1/0) shallow, about 0.024 eV from the conduction-band bottom by a hydrogen-like model.", "At a charge of +1, it has 4 Al at 2.83 Å, 2 As at 2.99 Å and 4 Sb at 3.06 Å.", "In HSE06 some of the charge is in a band at a charge of 0, so that state is left out.", "The defect's own relaxation in HSE06 gained 0.01 eV at +1.", "These further numbers aren't settled. A state at a charge of 0 isn't counted, since some of the charge is in a band. If it is counted, then by HSE06's own states, at +1 and 0, (+1/0) lies 0.16 eV inside the conduction band. The energy of so spread an electron depends on the cell. At its one k-point, the perfect crystal's lowest empty level lies 0.49 eV above the conduction-band bottom, and the electron gains up to 0.11 eV by exchange with itself.", "A shallow level's depth isn't the hybrid's own, since the model takes the mass and permittivity that the study in r²SCAN used."], "on DD-RSH-CAM": ["Our DFT code then relaxed the perfect cell and two of the defect's structures in DD-RSH-CAM, on the same lattice but without dispersion forces. The perfect cell's atoms moved by up to 0.01 Å, which gained 0.00 eV, and the defect's structures were given the same moves beforehand. The valence-band top and the gap of 1.42 eV are DD-RSH-CAM's by our DFT code for the crystal's own cell, whose atoms were relaxed likewise, but on a k-mesh and with its symmetry kept. That widened the gap by 0.01 eV. DD-RSH-CAM's share of exact exchange falls from 100% at short range to 11% at long range, which is the inverse of the crystal's electronic permittivity, and is half way between at 0.4 Å.", "At each structure's end our DFT code searched for a lower electronic state, with the net spin free. The atoms were held in that search, so it can miss a state that is lower only once they have moved. For the states that count it found none more than 0.03 eV lower.", "With r²SCAN+rVV10, VASP also relaxed the states that are stable or nearly so in a larger supercell, of 96 atoms whose images lie 14.5 Å apart, and corrected them likewise. That changed their energies by −0.05 eV at +1. In that cell they and the perfect crystal were last relaxed with four k-points in place of one, which by itself changed their energies by up to 0.01 eV. DD-RSH-CAM wasn't run in that cell, and its energies at those charges are given the same changes. Any other charge takes the change of the nearest one that was repeated.", "As the Fermi level rises through the gap, the defect's charge goes from +1 to 0. (+1/0) is shallow: no deeper state of its electron was found, and a hydrogen-like model with a calculated band mass of 0.22 free-electron masses binds it by roughly 0.024 eV. No negative state was found to be stable in the gap.", "Counting from the valence-band top, the study from r²SCAN+rVV10's energies, in HSE06's gap of 1.3 eV, has (+1/0) shallow, about 0.024 eV from the conduction-band bottom by a hydrogen-like model.", "At a charge of +1, it has 4 Al at 2.83 Å, 2 As at 2.99 Å and 4 Sb at 3.06 Å.", "In DD-RSH-CAM some of the charge is in a band at a charge of 0, so that state is left out.", "The defect's own relaxation in DD-RSH-CAM gained 0.01 eV at +1.", "These further numbers aren't settled. A state at a charge of 0 isn't counted, since some of the charge is in a band. If it is counted, then by DD-RSH-CAM's own states, at +1 and 0, (+1/0) lies 0.06 eV inside the conduction band. The energy of so spread an electron depends on the cell. At its one k-point, the perfect crystal's lowest empty level lies 0.47 eV above the conduction-band bottom, and the electron gains up to 0.18 eV by exchange with itself.", "A shallow level's depth isn't the hybrid's own, since the model takes the mass and permittivity that the study in r²SCAN used."]}, "run_times": ["HSE06 single point, with a search for lower states, in our DFT code (48 atoms): 80 s on 8 vCPUs (AMD EPYC).", "HSE06 relaxation, with a search for lower states, in our DFT code, 3 runs (48 to 49 atoms): 55 to 375 s each on 8 vCPUs (AMD EPYC, Intel Xeon).", "HSE06 band edges of the host in our DFT code (4 atoms): 5 s on 16 vCPUs (AMD EPYC).", "HSE06 relaxation of the host's own cell in our DFT code (4 atoms): 9 s on 8 vCPUs (AMD EPYC).", "HSE06 band edges of the host in our DFT code (4 atoms): 7 s on 8 vCPUs (AMD EPYC).", "DD-RSH-CAM single point, with a search for lower states, in our DFT code (48 atoms): 116 s on 8 vCPUs (AMD EPYC).", "DD-RSH-CAM relaxation, with a search for lower states, in our DFT code, 3 runs (48 to 49 atoms): 111 to 342 s each on 8 vCPUs (AMD EPYC, Intel Xeon).", "DD-RSH-CAM band edges of the host in our DFT code (4 atoms): 6 s on 16 vCPUs (AMD EPYC).", "DD-RSH-CAM relaxation of the host's own cell in our DFT code (4 atoms): 16 s on 8 vCPUs (Intel Xeon).", "DD-RSH-CAM band edges of the host in our DFT code (4 atoms): 11 s on 8 vCPUs (AMD EPYC).", "HSE06 single point of a reference in our DFT code (1 atoms): 9 s on 8 vCPUs (AMD EPYC).", "r²SCAN+rVV10 single point, with a search for lower states, in our DFT code, 2 runs (48 to 49 atoms): 30 to 65 s each on 8 vCPUs (AMD EPYC, Intel Xeon).", "r²SCAN+rVV10 single point of a reference in our DFT code (1 atoms): 4 s on 8 vCPUs (AMD EPYC)."]}